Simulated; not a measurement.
{"formula": "PtGaCrO6", "space_group": "P4_2nm", "property": "lattice thermal conductivity", "of": {"temperature_K": 300}, "method": {"name": "the phonons' Boltzmann equation with three-phonon, four-phonon and isotope scattering but none by electrons or spins, and wave-like tunnelling between branches, on forces from r²SCAN", "program": "The DFT code, phono3py 4.13 and FourPhonon 1.3, with our own scripts for the force constants", "known_error": "In our test of r²SCAN near 300 K on 44 crystals that are bonded in three dimensions, it lay typically 13% above single crystals' measured values and 50% above polycrystals', and one in ten was off by a factor of 2. None of those was a metal or a magnet, or held hydrogen."}, "notes": ["The conductivity is a mean over directions, for the perfect lattice as it is at 0 K, whether or not that survives to this temperature.", "The force constants were fitted to the forces in 78 randomly displaced supercells, without the long-range forces of Born charges, which need a gap.", "The forces are those of the ferromagnetic state that was calculated, at 0 K. Heat that the spins carry is left out, and so is their scattering of phonons. That scattering would lower the lattice's part, above all where the spins are disordered.", "In r²SCAN the crystal has no gap, or one of under 0.1 eV. Heat that electrons carry, which is most of a good metal's, is left out, and so is their scattering of phonons. In our test, InAs, InSb and black phosphorus, whose calculated gaps are under 0.1 eV, came within 13% of their measured conductivities. Cu, TiC and θ-TaN came within 15% of the lattice's part in published calculations that have that scattering, but W was 4 times as high. Al was about 2 to 3.5 times as high as published even without it. TiN, HfN, TaC and NbC, which were checked for their high values, were 4 to 9 times as high as published lattice parts.", "The strongest bonds set the cubic forces' share, which says little of a loosely held atom.", "The carriers' medians are weighted by the heat that each mode carries, and that of the free path needn't be the product of the other two. These medians follow whichever modes still carry the heat, so more scattering can raise them.", "Branches are counted from the lowest at each wavevector.", "The phonons' mesh has 405 wavevectors, and a listed mode's share of the heat is that of all its equivalent wavevectors together. The modes nearest Γ also stand for the longer waves that the mesh misses, so their shares, and those of the lowest frequencies, depend on the mesh.", "Tunnelling between branches is in the conductivity, and is left out of the shares of the heat and of the medians.", "The grains' walls are taken to scatter every phonon. The values by axis within one grain include tunnelling.", "The crystal is taken as perfectly ordered, and any mixing of its elements on one kind of site, as in a solid solution, would usually lower the conductivity, and greatly if their masses differ widely.", "The heat capacity and the diffusivity too are the vibrations' alone.", "The supercells' electrons are smeared by 0.2 eV, which weakens any anomaly that comes from the Fermi surface.", "Wavevectors q are in the reciprocal axes of the conventional cell.", "The values leave out spin–orbit coupling.", "The remaining notes are on the crystal's structure and ground state.", "Without a U, r²SCAN can turn an insulating oxide or halide with moments into a metal.", "r²SCAN can give a metal moments that are too large, or that the real one lacks, and can choose the wrong order."], "structure": {"cell": {"a": 4.47, "c": 9.033}, "sites": [["Pt", "2a", 0, 0, 0], ["Ga", "2a", 0, 0, 0.3331], ["Cr", "2a", 0, 0, 0.6648], ["O", "4c", 0.1914, 0.1914, 0.8257], ["O", "4c", 0.1909, 0.1909, 0.5034], ["O", "4c", 0.2016, 0.2016, 0.1682]], "relaxed_in": "r²SCAN", "starting_structure": "a calculated one from the Alexandria database"}, "values": {"conductivity_W_per_m_K": 21, "conductivity_by_axis_W_per_m_K": {"a": 20, "b": 20, "c": 25}, "isotopically_pure_conductivity_W_per_m_K": 21, "conductivity_in_100_nm_grains_W_per_m_K": 11, "conductivity_by_axis_within_one_100_nm_grain_W_per_m_K": {"a": 11, "b": 11, "c": 12}, "frequency_below_which_heat_is_carried_in_100_nm_grains_cm-1": {"50%": 111, "90%": 223}, "percent_of_heat_by_the_lowest_three_branches_in_100_nm_grains": 65, "lattice_thermal_diffusivity_mm2_per_s": 7.2, "isochoric_heat_capacity_MJ_per_m3_K": 2.97, "heat_carriers": {"median_free_path_nm": 84, "median_speed_km_per_s": 3.7, "median_lifetime_ps": 19, "percent_of_heat_capacity_that_carries_half_the_heat": 1.0}, "frequency_below_which_heat_is_carried_cm-1": {"50%": 81, "90%": 155}, "percent_of_heat_by_frequency_cm-1": {"0 to 50": 19, "50 to 75": 23, "75 to 100": 20, "100 to 125": 18, "125 to 150": 8, "150 to 175": 4, "175 to 200": 1, "200 to 225": 1, "225 to 250": 2, "over 250": 3}, "percent_of_heat_by_branch": {"1": 35, "2": 20, "3": 23, "4": 4, "5": 8, "6": 2, "7 to 54": 9}, "modes_that_carry_the_most_heat": [{"branch": 3, "at": "q = (1/9, 0, 1/5)", "equivalent_wavevectors": 8, "frequency_cm-1": 79, "speed_km_per_s": 7.0, "lifetime_ps": 35, "percent_of_heat": 5.7}, {"branch": 1, "at": "q = (1/9, 0, 0)", "equivalent_wavevectors": 4, "frequency_cm-1": 33, "speed_km_per_s": 3.9, "lifetime_ps": 150, "percent_of_heat": 4.6}, {"branch": 3, "at": "q = (0, 0, 1/5)", "equivalent_wavevectors": 2, "frequency_cm-1": 59, "speed_km_per_s": 7.8, "lifetime_ps": 83, "percent_of_heat": 4.5}, {"branch": 3, "at": "q = (1/9, 0, 0)", "equivalent_wavevectors": 4, "frequency_cm-1": 51, "speed_km_per_s": 6.0, "lifetime_ps": 49, "percent_of_heat": 3.8}, {"branch": 1, "at": "q = (1/9, 1/9, 1/5)", "equivalent_wavevectors": 8, "frequency_cm-1": 40, "speed_km_per_s": 3.4, "lifetime_ps": 77, "percent_of_heat": 2.8}, {"branch": 1, "at": "q = (1/9, 0, 1/5)", "equivalent_wavevectors": 8, "frequency_cm-1": 41, "speed_km_per_s": 3.7, "lifetime_ps": 54, "percent_of_heat": 2.5}, {"branch": 1, "at": "q = (2/9, 1/9, 1/5)", "equivalent_wavevectors": 16, "frequency_cm-1": 64, "speed_km_per_s": 4.2, "lifetime_ps": 27, "percent_of_heat": 2.4}, {"branch": 1, "at": "q = (0, 0, 1/5)", "equivalent_wavevectors": 2, "frequency_cm-1": 29, "speed_km_per_s": 3.9, "lifetime_ps": 160, "percent_of_heat": 2.1}], "heat_capacity_weighted_anharmonic_linewidth_percent_of_frequency": 1.0, "cubic_forces_at_classical_thermal_displacements_percent_of_harmonic": 13, "four_phonon_percent_of_heat_carrying_phonons_scattering": 3, "tunnelling_percent_of_conductivity": 1}, "ground_state": {"method": "r²SCAN", "program": "dft", "energy_above_hull_meV_per_atom": 37, "magnetic_order": "ferromagnetic"}, "notes_on_the_results": {"notes": ["The conductivity would be 3% higher without four-phonon scattering, and 1% higher in the relaxation-time approximation.", "Our own correction for the longest sound waves, which phono3py's mesh samples poorly, gives 14% of the conductivity.", "By the fitted force constants, the lowest optical mode at Γ is 129 cm⁻¹, moving the atoms mostly perpendicular to c, with 62% of its kinetic energy on Pt and 28% on Ga; and the lowest mode of the waves that double the cell, at Z, is 69 cm⁻¹, moving the atoms mostly perpendicular to c, with 46% of its kinetic energy on Pt, 21% on O, 20% on Ga and 13% on Cr. A mode can be low because its atoms are heavy, so these shares needn't show which atom is held most loosely.", "A separate calculation of its harmonic spectrum, by frozen waves, found no imaginary mode at its own wavevectors.", "The remaining notes are on the crystal's structure and ground state.", "Spin–orbit coupling takes the ground state's density of states at the Fermi level from 0.08 to 0.10 per eV per atom."]}, "run_times": {"this_property": ["Drawing of randomly displaced supercells: 3 s on 4 vCPUs (AMD EPYC).", "r²SCAN single point, 82 runs (spin-polarised): from 37 s (54 atoms, 36 k-points) to 4.2 min (90 atoms, 4×4×4 k-mesh) on 16 vCPUs (AMD EPYC), summing to 2.2 h.", "phono3py and FourPhonon, phonon Boltzmann transport with three-phonon scattering and randomly sampled four-phonon processes, after a fit of force constants to given forces (18 atoms, 405 three-phonon q-points): 3.6 min on 16 vCPUs (AMD EPYC).", "Together these used 36 vCPU-hours."]}}